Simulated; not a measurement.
{"material": "amorphous SiO₂/largely crystalline HfO₂ with an oxide layer of 75% Yb and 25% Sr", "family": "dipole layers between amorphous silica and largely crystalline hafnia", "design": {"dopant": "Yb", "codopant": "Sr", "share": 25}, "added_cations_1e14_per_cm2": {"Sr": 1.81, "Yb": 5.44}, "method": "Learned potentials made this structure. NEP89 quenched the two films, and PET-MAD relaxed them, and then, with every mass set to 25 u, melted the middle of the stack at 5000 K, held it at 3200 K for 4.5 ps, cooled it to 1400 K in 9 ps and then to 100 K, and relaxed it. r²SCAN in VASP at 420 eV (PAW, Γ point, dipole correction) then relaxed it for up to 12 steps, towards 0.12 eV/Å. Atoms tagged 0 stayed where the potentials put them, and those tagged 2 moved as one body. A threshold shift is the vacuum step of a blank, which is the same stack with a layer of HfO₂, less this stack's. The learned potential is poor for open 4f shells, so it melted Lu in place of Yb, and only the DFT relaxation tells the two apart. There Yb is trivalent, with its 4f electrons held in the core, so their levels are left out of the gap. Our DFT code has no PAW file of Eu, Gd or Yb with 4f in the core, so VASP calculated these cells. The undoped ones are our DFT code's.", "check_against_measurements": "This method missed its check: for six elements, differences between mean shifts were 0.32 V off, where 0.25 was allowed and predicting no change gives 0.44. That supports a large change's direction, and not its size. The other quantities are unchecked. Measured with Sr alone, in other stacks: the most negative of five caps of unknown dose (Kirsch et al., Applied Physics Letters, 2008), whose shifts were 0.25 to 0.6 V in size (Sivasubramani et al., VLSI Symposium 2007). No measured shift was compared for Yb.", "limits": "There is no silicon channel, gate metal or fixed charge, and the layer was put at the interface by hand. The potentials have no explicit long-range electrostatics. PET-MAD's energies favour large dipoles more than r²SCAN's do, so it probably exaggerates differences between layers. The slab's free faces can set its gap. The melt's height is fixed by an assumed volume for each oxide, which the added thickness mostly repeats.", "note": "This is one small glass. Its step scatters from glass to glass by 0.6 to 1.2 V, depending on the layer, so only the mean of many is a prediction. A state's shares are of its weight inside VASP's PAW spheres, and another division would give other shares.", "zero_of_the_shifts": "The blank only adds HfO₂ to HfO₂, which should shift nothing, yet its vacuum step lies 0.26 ± 0.05 V from that of the stack with no layer, for an unknown cause. So the zero of these shifts is unsure by about that much, and those from the blank were mostly more negative than the measured ones.", "threshold_shift_of_all_cells_V": {"mean": -0.468, "standard_error": 0.078, "cells": 127, "mean_from_the_stack_with_no_layer": -0.205}, "r2SCAN": {"vacuum_step_hafnia_less_silica_eV": -1.117, "slab_gap_eV": 4.34, "highest_filled_state_shares": {"O": 0.87, "Si": 0.0, "Hf": 0.07, "Yb": 0.05, "Sr": 0.01}, "lowest_empty_state_shares": {"O": 0.14, "Si": 0.0, "Hf": 0.86, "Yb": 0.0, "Sr": 0.0}, "threshold_shift_V": -0.173, "largest_force_left_eV_per_angstrom": 0.234, "dopants": {"Sr": {"effective_coordination_number": 5.65, "oxygen_bond_angstrom": 2.519, "share_of_its_oxygens_on_Si": 0.33, "share_of_its_oxygens_on_Hf": 0.83}, "Yb": {"effective_coordination_number": 5.11, "oxygen_bond_angstrom": 2.202, "share_of_its_oxygens_on_Si": 0.41, "share_of_its_oxygens_on_Hf": 0.78}}, "Si_O_Si_bridges": 41, "oxygens_on_one_Si": 14, "O_O_bonds": 0}, "structure_from_the_learned_potentials": {"cell_angstrom": [10.5, 10.5, 29.0], "elements": "O O O Si O Si Si Si Si O O O Si O O Si O O Si O Si O O Si O Si O Si O Si O O O O O Si O O Si O Si O O O O O O Si O O O O O O O Si O Si Si Si Si O Si O O O O O Si O O O O Hf O Hf Hf O O O O O O O O O Hf Hf O O O Hf O Hf O O O O Hf O Hf O O O Hf O Hf Hf O O O O Hf Hf Hf O Hf Hf O Hf O O O Hf Hf Hf O O O Hf O Hf O O O O O O O O Hf O O O O O Yb O Yb Sr O Yb Yb O O Yb O O Yb O Sr O O", "tags": "1010011110010111110000110000100011111101010100100001000111101011010101002212212212222111212111222221221121112122122111121111221212211121211112221111111111111111111", "positions_angstrom": [[2.573, 4.812, 10.511], [8.64, 5.703, 7.511], [1.843, 9.718, 9.119], [5.654, 4.928, 6.701], [6.681, 10.021, 8.81], [5.431, 0.488, 8.794], [10.102, 4.883, 11.492], [2.361, 4.281, 12.075], [1.477, 4.719, 9.257], [6.353, 4.644, 8.147], [8.553, 8.902, 7.392], [10.448, 1.289, 11.807], [1.719, 0.686, 8.492], [6.413, 2.896, 15.286], [7.077, 6.009, 11.59], [7.666, 2.982, 16.329], [4.294, 9.845, 8.455], [2.396, 0.191, 11.763], [2.967, 1.622, 5.922], [2.766, 3.223, 5.612], [8.082, 9.222, 8.89], [2.188, 3.916, 7.98], [7.799, 7.779, 9.685], [1.407, 1.456, 11.28], [8.873, 7.211, 5.363], [7.969, 4.474, 8.357], [9.904, 9.843, 5.351], [2.728, 4.519, 6.565], [4.631, 1.678, 12.974], [0.227, 0.651, 5.892], [0.451, 7.987, 6.733], [4.494, 1.259, 5.429], [6.218, 3.399, 11.635], [9.092, 10.055, 9.78], [8.082, 4.285, 9.914], [3.153, 8.796, 8.93], [1.579, 1.72, 9.704], [8.224, 8.397, 12.235], [8.563, 2.838, 5.97], [2.191, 2.637, 12.086], [8.208, 5.837, 5.94], [5.22, 1.249, 10.252], [2.876, 1.287, 7.517], [9.152, 6.889, 18.613], [8.455, 3.114, 7.583], [5.592, 3.574, 5.835], [3.409, 4.589, 13.216], [9.53, 8.482, 6.179], [0.432, 0.506, 7.508], [6.58, 5.996, 5.893], [1.726, 0.815, 5.23], [9.61, 6.394, 11.158], [4.114, 5.325, 6.826], [0.811, 6.047, 8.519], [7.326, 1.817, 5.554], [8.169, 7.189, 11.15], [3.913, 9.186, 13.046], [1.267, 8.185, 13.887], [2.857, 9.082, 11.816], [1.43, 6.865, 7.267], [5.694, 1.821, 11.728], [1.761, 5.754, 6.116], [7.438, 4.429, 11.394], [0.195, 4.164, 10.129], [8.563, 4.352, 5.284], [1.516, 8.293, 12.26], [5.712, 1.647, 7.668], [3.482, 8.393, 10.482], [5.797, 2.002, 6.097], [6.441, 9.115, 14.75], [2.737, 7.598, 7.898], [9.898, 2.016, 5.588], [8.192, 3.061, 21.956], [9.666, 10.06, 23.341], [1.444, 9.74, 14.459], [9.667, 3.06, 23.341], [1.828, 8.31, 22.238], [9.112, 10.411, 13.906], [0.462, 4.808, 23.708], [2.941, 6.56, 21.953], [8.614, 4.266, 16.312], [5.662, 6.562, 21.759], [8.52, 1.311, 23.769], [3.269, 4.81, 23.767], [8.19, 6.563, 21.957], [6.339, 10.431, 17.95], [5.548, 3.066, 19.512], [2.602, 8.252, 17.951], [0.461, 8.311, 23.711], [6.926, 0.965, 12.35], [5.661, 10.06, 21.76], [5.372, 10.164, 19.682], [3.709, 6.843, 18.824], [0.288, 6.419, 19.528], [0.415, 3.059, 21.753], [5.71, 1.31, 23.716], [2.944, 3.06, 21.953], [8.521, 8.312, 23.77], [4.415, 3.059, 23.343], [1.711, 3.152, 18.046], [7.079, 1.311, 22.245], [3.268, 1.311, 23.766], [4.316, 3.092, 17.871], [4.375, 1.449, 19.821], [7.08, 4.811, 22.243], [8.955, 9.796, 19.0], [5.483, 6.395, 19.656], [0.32, 10.204, 19.505], [0.412, 10.059, 21.754], [1.426, 1.805, 14.996], [0.413, 6.561, 21.754], [8.522, 4.813, 23.768], [2.76, 0.86, 13.999], [7.077, 8.312, 22.246], [1.831, 4.809, 22.238], [9.816, 1.659, 19.035], [4.5, 8.042, 14.712], [3.027, 4.769, 18.235], [1.712, 4.863, 20.08], [4.412, 10.06, 23.344], [3.859, 8.434, 16.488], [6.928, 1.328, 20.114], [4.358, 4.658, 19.829], [8.478, 8.664, 14.369], [1.829, 1.311, 22.237], [9.666, 6.561, 23.341], [6.369, 6.194, 17.931], [5.71, 4.81, 23.713], [1.632, 1.257, 20.074], [4.413, 6.559, 23.343], [5.665, 3.059, 21.759], [8.012, 0.976, 18.429], [6.872, 4.766, 20.121], [3.614, 9.7, 18.91], [3.268, 8.31, 23.765], [1.242, 10.165, 17.679], [0.461, 1.311, 23.709], [7.109, 2.949, 17.952], [1.227, 8.334, 19.865], [9.751, 4.572, 19.544], [0.548, 3.097, 19.661], [2.94, 10.061, 21.954], [8.19, 10.061, 21.957], [5.709, 8.31, 23.718], [4.103, 0.681, 15.384], [10.309, 7.548, 14.202], [8.119, 5.057, 18.303], [6.315, 8.307, 19.998], [6.033, 0.809, 14.535], [7.473, 8.297, 17.632], [0.866, 4.878, 12.547], [4.69, 4.504, 14.896], [10.408, 0.343, 15.683], [5.438, 6.376, 14.68], [9.141, 9.111, 16.14], [8.782, 0.094, 11.743], [1.392, 6.42, 17.81], [2.447, 7.27, 14.5], [3.014, 1.336, 18.151], [8.457, 1.517, 16.364], [1.028, 5.322, 15.279], [8.834, 4.125, 12.225], [3.221, 4.964, 16.257]]}, "structure_after_r2SCAN": {"cell_angstrom": [10.5, 10.5, 29.0], "elements": "O O O Si O Si Si Si Si O O O Si O O Si O O Si O Si O O Si O Si O Si O Si O O O O O Si O O Si O Si O O O O O O Si O O O O O O O Si O Si Si Si Si O Si O O O O O Si O O O O Hf O Hf Hf O O O O O O O O O Hf Hf O O O Hf O Hf O O O O Hf O Hf O O O Hf O Hf Hf O O O O Hf Hf Hf O Hf Hf O Hf O O O Hf Hf Hf O O O Hf O Hf O O O O O O O O Hf O O O O O Yb O Yb Sr O Yb Yb O O Yb O O Yb O Sr O O", "tags": "1010011110010111110000110000100011111101010100100001000111101011010101002212212212222111212111222221221121112122122111121111221212211121211112221111111111111111111", "positions_angstrom": [[2.611, 4.863, 10.44], [8.64, 5.703, 7.511], [1.899, 9.721, 9.12], [5.654, 4.928, 6.701], [6.681, 10.021, 8.81], [5.443, 0.496, 8.791], [10.156, 4.857, 11.463], [2.45, 4.303, 11.985], [1.486, 4.724, 9.237], [6.353, 4.644, 8.147], [8.553, 8.902, 7.392], [10.611, 1.255, 11.862], [1.719, 0.686, 8.492], [6.627, 2.874, 14.992], [7.134, 6.011, 11.558], [7.902, 2.927, 15.995], [4.316, 9.875, 8.362], [2.581, 0.21, 11.718], [2.967, 1.622, 5.922], [2.766, 3.223, 5.612], [8.082, 9.222, 8.89], [2.188, 3.916, 7.98], [7.82, 7.764, 9.647], [1.546, 1.455, 11.281], [8.873, 7.211, 5.363], [7.969, 4.474, 8.357], [9.904, 9.843, 5.351], [2.728, 4.519, 6.565], [4.75, 1.648, 13.017], [0.227, 0.651, 5.892], [0.451, 7.987, 6.733], [4.494, 1.259, 5.429], [6.275, 3.38, 11.659], [9.114, 10.06, 9.753], [8.096, 4.26, 9.907], [3.212, 8.808, 8.876], [1.598, 1.716, 9.7], [8.347, 8.396, 12.147], [8.563, 2.838, 5.97], [2.338, 2.664, 12.006], [8.208, 5.837, 5.94], [5.262, 1.238, 10.272], [2.876, 1.287, 7.517], [9.365, 6.828, 18.302], [8.455, 3.114, 7.583], [5.592, 3.574, 5.835], [3.524, 4.645, 13.078], [9.53, 8.482, 6.179], [0.432, 0.506, 7.508], [6.58, 5.996, 5.893], [1.726, 0.815, 5.23], [9.667, 6.363, 11.1], [4.114, 5.325, 6.826], [0.811, 6.047, 8.519], [7.326, 1.817, 5.554], [8.235, 7.17, 11.092], [4.094, 9.204, 12.979], [1.457, 8.134, 13.74], [3.04, 9.102, 11.732], [1.43, 6.865, 7.267], [5.777, 1.793, 11.744], [1.761, 5.754, 6.116], [7.48, 4.426, 11.397], [0.224, 4.126, 10.101], [8.563, 4.352, 5.284], [1.702, 8.28, 12.12], [5.712, 1.647, 7.668], [3.668, 8.43, 10.4], [5.797, 2.002, 6.097], [6.668, 8.987, 14.613], [2.737, 7.598, 7.898], [9.898, 2.016, 5.588], [8.343, 2.99, 21.558], [9.817, 9.989, 22.943], [1.614, 9.682, 14.324], [9.819, 2.989, 22.943], [1.98, 8.239, 21.84], [9.295, 10.318, 13.801], [0.613, 4.737, 23.311], [3.093, 6.489, 21.555], [8.91, 4.168, 15.966], [5.814, 6.491, 21.362], [8.672, 1.24, 23.372], [3.421, 4.739, 23.37], [8.341, 6.492, 21.559], [6.572, 10.417, 17.565], [5.758, 3.02, 19.107], [2.813, 8.183, 17.601], [0.612, 8.24, 23.314], [7.027, 0.934, 12.337], [5.813, 9.989, 21.362], [5.542, 10.132, 19.284], [3.887, 6.776, 18.522], [0.497, 6.328, 19.178], [0.566, 2.988, 21.355], [5.861, 1.239, 23.318], [3.095, 2.989, 21.555], [8.672, 8.241, 23.372], [4.567, 2.988, 22.945], [2.022, 3.084, 17.691], [7.23, 1.24, 21.847], [3.42, 1.24, 23.368], [4.625, 3.127, 17.395], [4.578, 1.419, 19.279], [7.232, 4.74, 21.845], [9.15, 9.805, 18.801], [5.67, 6.339, 19.287], [0.568, 10.116, 19.133], [0.564, 9.988, 21.356], [1.776, 1.681, 15.049], [0.564, 6.49, 21.356], [8.673, 4.742, 23.371], [3.03, 0.734, 13.97], [7.228, 8.241, 21.848], [1.982, 4.738, 21.84], [10.157, 1.578, 18.292], [4.759, 7.862, 14.49], [3.242, 4.739, 17.903], [1.903, 4.766, 19.702], [4.564, 9.989, 22.946], [4.209, 8.287, 16.258], [7.127, 1.293, 19.738], [4.568, 4.586, 19.46], [8.711, 8.563, 14.236], [1.981, 1.24, 21.839], [9.817, 6.49, 22.943], [6.57, 6.141, 17.571], [5.861, 4.739, 23.316], [1.756, 1.179, 19.735], [4.564, 6.488, 22.946], [5.816, 2.988, 21.361], [8.246, 0.931, 18.109], [7.071, 4.714, 19.739], [3.825, 9.642, 18.512], [3.419, 8.239, 23.368], [1.466, 9.973, 17.308], [0.612, 1.24, 23.311], [7.379, 2.911, 17.619], [1.456, 8.253, 19.519], [9.986, 4.464, 19.112], [0.781, 2.982, 19.23], [3.092, 9.99, 21.556], [8.341, 9.99, 21.559], [5.86, 8.239, 23.321], [4.334, 0.631, 15.434], [10.505, 7.466, 14.028], [8.329, 5.004, 17.951], [6.483, 8.258, 19.624], [6.322, 0.692, 14.566], [7.672, 8.252, 17.395], [0.939, 4.843, 12.49], [4.882, 4.352, 14.675], [10.616, 0.273, 15.572], [5.673, 6.202, 14.389], [9.399, 9.036, 15.987], [8.91, 0.113, 11.72], [1.594, 6.359, 17.47], [2.655, 7.242, 14.342], [3.349, 1.317, 17.464], [8.519, 1.384, 15.968], [1.173, 5.271, 15.1], [8.886, 4.116, 12.209], [3.401, 4.978, 15.955]]}, "run_times": ["melt and quench of 2 cells with the learned potential PET-MAD, 64 runs (163 atoms): 2,283 to 5,986 s each on 4 vCPUs (AMD EPYC, Intel Xeon).", "r²SCAN relaxation in VASP, 127 runs (163 atoms): 1,312 to 5,011 s each on 16 vCPUs (AMD EPYC, Intel Xeon).", "HSE06 single point in VASP, 4 runs (163 atoms): 970 to 1,998 s each on 16 vCPUs (AMD EPYC)."]}